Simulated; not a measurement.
{"formula": "TbCuS2", "space_group": "P2_1/c", "property": "lattice thermal conductivity", "of": {"temperature_K": 600}, "method": {"name": "the phonons' Boltzmann equation with three-phonon, four-phonon and isotope scattering, and wave-like tunnelling between branches, on forces from r²SCAN", "program": "Our DFT code, phono3py 4.13 and FourPhonon 1.3, with our own scripts for the force constants", "known_error": "In our tests near 300 K, some in PBEsol, crystals that were too anharmonic for this method or had imaginary modes came out at 0.3 to 4 times the measured value."}, "notes": ["An element's sites are numbered in the order in which the structure lists them.", "Wavevectors q are in the reciprocal axes of the conventional cell.", "Our tests of these vibrations against measurement had no crystal with a partly filled 4f shell in the core.", "The remaining notes are on the crystal's structure and ground state.", "Tb is calculated as trivalent, with its 4f electrons held in the core, so their moment and levels are left out. Its PAW file is pslibrary's, regenerated with an added f projector that was set by agreement with VASP.", "r²SCAN puts Cu's and Ag's filled d levels too high, so such a compound's gap is typically 0.6 to 1.1 eV too narrow, and can close."], "caution": "Some of these results are doubtful; see the notes after them.", "structure": {"cell": {"a": 6.382, "b": 7.006, "c": 6.731, "beta": 97.46}, "sites": [["Tb", "4e", 0.1932, 0.0492, 0.3019], ["Cu", "4e", 0.4174, 0.6574, 0.4459], ["S", "4e", 0.0762, 0.7266, 0.4975], ["S", "4e", 0.4108, 0.115, 0.7198]], "relaxed_in": "r²SCAN", "starting_structure": "a measured one from the Crystallography Open Database"}, "values": {"conductivity_W_per_m_K": null}, "ground_state": {"method": "r²SCAN", "program": "our DFT code", "energy_above_hull_meV_per_atom": 0, "magnetic_order_without_4f_moments": "none"}, "notes_on_the_results": {"notes": ["The conductivity isn't settled, since at 600 K the calculated widths of its phonons are on average 10.6% of their frequencies, and we trust this perturbation theory only up to 8%. Without four-phonon scattering, whose calculated rates are unsure once they are so high, the mean width would be 6.0%. The fitted force constants give no imaginary phonon.", "The solution itself came to 1.05 W/(m K), as a mean over directions. That and the figures below may be far off, and count as no values. In our tests, crystals that were too anharmonic mostly came out at 0.4 to 0.9 times their measured conductivities, but CuI at 4 times. The force constants were fitted to the forces in 86 randomly displaced supercells, with Born charges found by perturbation theory in our DFT code with r²SCAN.", "By direction, the solution came to 0.97 W/(m K) along a, 1.20 along b and 0.99 along c.", "The heat capacity is 2.18 MJ/(m³ K). In displacements as large as classical thermal motion's, the cubic forces are 28% of the harmonic ones. The strongest bonds set that figure, which says little of a loosely held atom. Over all the modes, most of which carry little heat, the phonons' widths are on average 10.6% of their frequencies, and would be 6.0% without four-phonon scattering. Four-phonon collisions make 24% of the scattering of those that carry the heat.", "Half of the heat is carried by phonons below 36 cm⁻¹, and nine tenths below 104, in a spectrum that reaches 328. Half is carried by free paths of over 19 nm, in modes that hold 0.33% of the heat capacity. Half is carried by phonons that are faster than 2.5 km/s, and half by those that live longer than 6.2 ps. These medians follow whichever modes still carry the heat, so more scattering can raise them.", "By frequency, in steps of 25 cm⁻¹ from zero, the shares of the heat are 17, 54, 14, 4, 3, 2, 0, 0 and 1%, with 4% above 225. By branch, counted from the lowest at each wavevector, the first 6 carry 27, 31, 26, 1, 1 and 0%, and the other 42 together 15%.", "These are the 8 modes with the largest shares of the heat on this mesh of 441 wavevectors, each with its number of equivalent wavevectors, its frequency, speed and lifetime, and their joint share: branch 3 at q = (0, 1/7, 0), ×2, 35 cm⁻¹, 5.0 km/s, 19 ps, 7.4%; branch 3 at q = (1/9, 0, 0), ×2, 26 cm⁻¹, 4.3 km/s, 24 ps, 5.8%; branch 2 at q = (0, 1/7, 1/7), ×4, 27 cm⁻¹, 2.6 km/s, 17 ps, 3.3%; branch 3 at q = (1/9, 1/7, 0), ×4, 44 cm⁻¹, 4.4 km/s, 6.3 ps, 3.2%; branch 1 at q = (0, 0, 1/7), ×2, 18 cm⁻¹, 2.6 km/s, 25 ps, 2.8%; branch 2 at q = (1/9, 1/7, −1/7), ×4, 30 cm⁻¹, 2.5 km/s, 16 ps, 2.6%; branch 1 at q = (1/9, 0, 0), ×2, 14 cm⁻¹, 2.5 km/s, 33 ps, 2.5%; branch 3 at q = (0, 0, 1/7), ×2, 33 cm⁻¹, 4.5 km/s, 7.1 ps, 2.4%. The modes nearest Γ also stand for the longer waves that the mesh misses, so their shares, and those of the lowest frequencies, depend on the mesh. The four-phonon rates are sampled at random, so the lifetime and share of a mode that is scattered mostly that way can be far off.", "It would be 32% higher without four-phonon scattering, the same with one isotope of each element, and the same by relaxation times, which treat every collision as resisting the flow. Tunnelling between modes gives 27% of it, or 0.29 W/(m K), which is left out of the shares of the heat above. Our own correction for the longest sound waves, which phono3py's mesh samples poorly, gives 14% of the conductivity. In grains of 100 nm, whose walls scatter every phonon, it is 0.88 W/(m K), or 84% as much. That includes 0.29 W/(m K) of tunnelling, which was calculated again with the walls' scattering added to the modes' widths. Of the heat in those grains, tunnelling aside, half is carried below 43 cm⁻¹ and nine tenths below 121, and the lowest three branches carry 79%. With tunnelling, the conductivity within such a grain is 0.78 W/(m K) along a, 0.99 along b and 0.86 along c. Tunnelling isn't calculated again for the mean values without four-phonon scattering and with one isotope of each element, but is held at 0.29 W/(m K).", "By the fitted force constants, the lowest optical mode at Γ is 62 cm⁻¹, with 92% of its kinetic energy on Cu; and the lowest mode of the waves that double the cell, at q = (1/2, 0, 0), is 50 cm⁻¹, moving the atoms mostly along c, with 71% of its kinetic energy on Tb, 16% on Cu and 13% on S (12% on S1). A mode can be low because its atoms are heavy, so these shares needn't show which atom is held most loosely.", "At 600 K its phonons are strongly damped. Heat then also shifts their frequencies, which is left out, and can change the value by a third or more. The 4f levels of Tb, which scatter phonons and hold heat in a real crystal, are left out.", "A separate calculation of its harmonic spectrum, by frozen waves, found no imaginary mode at its own wavevectors.", "The remaining notes are on the crystal's structure and ground state.", "Learned potentials relaxed some other structures of this formula and put them higher, and DFT didn't calculate them, so one may still be lower."]}, "run_times": {"this_property": ["Drawing of randomly displaced supercells: 2 s on 4 vCPUs (AMD EPYC).", "Our DFT code, r²SCAN single point, 90 runs: from 10 s (48 atoms, 2×2×2 k-mesh) to 43 s (80 atoms, 12 k-points) on 16 vCPUs (AMD EPYC), summing to 33 min.", "Our DFT code, r²SCAN DFPT permittivity and Born charges with their ground state (16 atoms, 90 k-points, 384-point k-mesh for the field's response in a reduced basis): 7.5 min on 16 vCPUs (AMD EPYC).", "phono3py and FourPhonon, phonon Boltzmann transport with three-phonon scattering and randomly sampled four-phonon processes, after a fit of force constants to given forces (16 atoms, 441 three-phonon q-points): 4.6 min on 16 vCPUs (AMD EPYC).", "Together these used 12 vCPU-hours."]}}